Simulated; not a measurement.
{"formula": "VPt2", "space_group": "Immm", "property": "relaxed structure and ground state", "method": {"name": "RPBE", "program": "dft", "in_general": "The crystal is relaxed with density functional theory in a plane-wave PAW code, using RPBE, a GGA functional, with spin. DFT starts from a learned potential's guess (PET-MAD or PET-OMat) where that lies near the starting structure, and from the starting structure too where the guess goes far. A few collinear magnetic orders are tried wherever a moment survives, and the relaxation keeps the starting symmetry unless such an order lowers it. All this is at 0 K, for perfectly ordered crystals, without zero-point energy, spin–orbit coupling, a Hubbard U or long-range dispersion forces."}, "values": {"volume_Å3_per_atom": 14.96, "density_g_per_cm3": 16.32, "formation_energy_eV_per_atom": -0.551, "band_gap_eV": 0.0, "magnetic_order": "none"}, "structure": {"cell": {"a": 2.758, "b": 3.842, "c": 8.472}, "sites": [["V", "2a", 0, 0, 0], ["Pt", "4i", 0, 0, 0.3397]], "relaxed_in": "RPBE", "starting_structure": "a measured one from the Crystallography Open Database", "before_relaxation": {"space_group": "Immm", "cell": {"a": 2.73, "b": 3.8, "c": 8.323}, "sites": [["V", "2a", 0, 0, 0], ["Pt", "4i", 0, 0, 0.341]]}}, "measured": ["Measured at an unlisted temperature: a = 2.730 Å, b = 3.800 Å and c = 8.323 Å (Giessen and Grant, Journal of the Less-Common Metals 8, 114, 1965; COD 1538092). The relaxed volume is 4.0% larger. In the measured cell, the relaxed fractional coordinates put every atom within 0.02 Å of its measured place."], "notes_on_the_results": {"notes": ["Relaxed VPt₂: space group Immm, 3 atoms in the primitive cell, 14.96 Å³ per atom, 16.32 g/cm³", "Neighbours: V has 10 Pt (8 at 2.73 and 2 at 2.88 Å) and 2 V at 2.76 Å [cuboctahedron]. Pt has 7 Pt (1 at 2.72, 2 at 2.76 and 4 at 2.81 Å) and 5 V (4 at 2.73 and 1 at 2.88 Å) [cuboctahedron].", "Formation energy: −0.551 eV per atom, from bcc V (space group Im-3m) and fcc Pt (space group Fm-3m).", "Magnetism: no moments. No lower state came from starting with parallel or opposed spins.", "Band gap (RPBE): none, so it is a metal. The density of states at the Fermi level, averaged over about 0.1 eV, is 0.73 per eV per atom."]}, "run_times": {"this_calculation": ["RPBE single point, 11 runs: from 5 s (3 atoms, 1,024 k-points, light settings) to 22 s (6 atoms, 480 k-points, spin-polarised, light settings) on 4 vCPUs (Intel Xeon), summing to 2.0 min.", "RPBE relaxation (3 atoms, 960 k-points, 6 steps): 13 s on 4 vCPUs (Intel Xeon).", "RPBE relaxation (3 atoms, 4,608 k-points, 6 steps): 8 s on 16 vCPUs (AMD EPYC).", "RPBE single point with band energies (3 atoms, 960 k-points, bands at 711 k-points): 10 s on 4 vCPUs (Intel Xeon).", "Together these used 12 vCPU-minutes."]}}